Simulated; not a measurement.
{"formula": "CuSb2F8", "space_group": "C2/m", "property": "magnetic ordering temperature, exchange couplings and magnons", "method": {"name": "r²SCAN+U+rVV10 (U = 3 eV on Cu) fit to collinear orders' energies, with a classical Monte Carlo", "program": "The DFT code and UppASD 6.0.2", "known_error": "Our tests had too few crystals with such spins to give its error."}, "notes": ["The couplings are from the energies of collinear orders, with the relaxed crystal held. 10 runs were made, in cells of up to 22 atoms. The k-meshes have 30 to 36 points.", "The Curie–Weiss temperature is much rougher than an ordering temperature, and can have the wrong sign where couplings compete.", "With the same couplings, quantum spins S would have mean-field and Curie–Weiss temperatures (S + 1)/S times as large as these classical ones.", "With a U the couplings and magnons may still be too strong. Classical spins order too low, which can hide that in the temperature.", "The values leave out spin–orbit coupling.", "The remaining notes are on the crystal's structure and ground state.", "In our tests on five chlorides and bromides, the gap in r²SCAN with a U was up to 1.5 eV too narrow. We have tested no fluoride, whose gap may be several eV too narrow.", "r²SCAN+U+rVV10 can choose the wrong magnetic order, or give one to a crystal that really has none."], "structure": {"cell": {"a": 9.624, "b": 7.511, "c": 4.762, "beta": 106.76}, "sites": [["Cu", "2a", 0, 0, 0], ["Sb", "4i", 0.3002, 0, 0.573], ["F", "4i", 0.1164, 0, 0.7554], ["F", "4i", 0.3885, 0, 0.241], ["F", "8j", 0.1552, 0.1685, 0.2985]], "relaxed_in": "r²SCAN+U+rVV10 (U = 3 eV on Cu)", "starting_structure": "a calculated one from the Alexandria database"}, "values": {"neel_temperature_K": null}, "ground_state": {"method": "r²SCAN+U+rVV10", "program": "dft", "energy_above_hull_meV_per_atom": 72, "magnetic_order": "antiferromagnetic"}, "notes_on_the_results": {"notes": ["Without a U, this fit gave KCuF₃ five times its measured temperature, so with spins on Cu none of the figures below is given as a value.", "They are fitted to E = −Σ J e·e over pairs of unit vectors, so a positive J favours parallel spins. There are 5 couplings, out to 8.9 Å, which take in those of longer bonds. The fit has no separate term for one bond within that reach, at 8.55 Å, so its coupling is either missing or taken in by others. They have as many terms as there are energies, so nothing tests the fit. The spins are Cu 1.0 μB, by the orders' net moments.", "The chief couplings in meV, each with the first atom's number of such neighbours and how their spins lie: Cu–Cu −0.10 (2 at 4.76 Å, opposed), −0.13 (4 at 6.10 Å, opposed), +0.03 (4 at 6.84 Å, parallel), 0.00 (2 at 7.51 Å, parallel), −0.01 (4 at 8.89 Å, opposed).", "All of one atom's couplings add up to: Cu +0.86 meV. In such a sum each counts as positive where it favours this order. In the model, parallel spins lie 0.74 meV per spin above this order, with the structure held.", "In the model this order is stable against every small turn, so no spiral, canting or other order lies lower.", "In a classical Monte Carlo (UppASD) it orders at 2.5 K, against 3.3 K in mean field. The Curie–Weiss temperature is −2.4 K for these classical spins.", "Magnons, by UppASD's linear spin-wave theory without anisotropy: their band is 1.9 meV wide, and long waves travel at 0.97 km/s in the fastest direction and 0.69 in the slowest."]}, "run_times": {"this_property": ["r²SCAN+U+rVV10 single point, 10 runs (22 atoms, spin-polarised): from 9 s to 14 s (both of those: 36 k-points) on 16 vCPUs (AMD EPYC), summing to 1.8 min.", "UppASD, classical Heisenberg Monte Carlo temperature scan with the model's ground state and spin waves (2 spins and 16 couplings per cell, supercells of some thousands of spins): 22 s on 16 vCPUs (AMD EPYC).", "Together these used 34 vCPU-minutes."]}}